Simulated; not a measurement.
{"formula": "Ce2NiF10·8H2O", "space_group": "P2_1/c", "property": "refractive index and optical absorption", "method": {"name": "r²SCAN+U+rVV10 by independent particles, moved to HSE06's gap, without excitons, local fields, phonons or spin–orbit coupling", "program": "dft", "known_error": "We have no test on magnets, and in our tests on 54 other crystals with direct gaps over 1.2 eV, it missed the refractive index measured below the gap by 3% on average."}, "notes": ["The onsets share the error of HSE06's gap. In our tests on 44 magnetic insulators of 3d metals, HSE06 missed the measured gap, mostly an edge of absorption, by 0.7 eV on average, and was usually too wide.", "The remaining notes are on the crystal's structure and ground state.", "In our tests on five chlorides and bromides, the gap in r²SCAN with a U was up to 1.5 eV too narrow. We have tested no fluoride, whose gap may be several eV too narrow.", "r²SCAN+U+rVV10 can choose the wrong magnetic order, or give one to a crystal that really has none."], "caution": "The crystal's structure or ground state is in some doubt; see the notes after the results.", "values": {"refractive_index_at_long_wavelengths": 1.64, "electronic_permittivity": 2.7, "refractive_index_at_589_nm": 1.71, "refractive_index_at_589_nm_by_polarisation": {"along b": 1.67, "at 9° from c": 1.69, "nearly perpendicular to the bc plane": 1.76}, "birefringence_at_long_wavelengths": 0.043, "birefringence_at_589_nm": 0.087, "abbe_number": null, "onset_of_direct_absorption_at_1_per_μm_eV": 2.34, "onset_above_band_gap_eV": 0.19, "onset_of_direct_absorption_at_10_per_μm_eV": 4.08, "direct_absorption_at_589_nm_per_μm": 0, "efficiency_of_an_ideal_solar_cell_0.5_μm_thick_by_direct_absorption_percent": 10.8}, "structure": {"cell": {"a": 10.814, "b": 6.94, "c": 8.74, "beta": 94.61}, "sites": [["Ce", "4e", 0.4529, 0.1542, 0.8231], ["Ni", "2a", 0, 0, 0], ["O", "4e", 0.0279, 0.2233, 0.4303], ["O", "4e", 0.1016, 0.6191, 0.3327], ["O", "4e", 0.1628, 0.014, 0.1365], ["O", "4e", 0.2127, 0.5691, 0.9624], ["H", "4e", 0.0188, 0.6791, 0.1643], ["H", "4e", 0.0991, 0.1378, 0.4506], ["H", "4e", 0.1447, 0.7358, 0.3774], ["H", "4e", 0.1651, 0.5237, 0.3109], ["H", "4e", 0.1838, 0.1361, 0.1881], ["H", "4e", 0.2383, 0.5211, 0.5892], ["H", "4e", 0.2593, 0.5948, 0.0602], ["H", "4e", 0.2778, 0.5379, 0.8954], ["F", "4e", 0.2509, 0.1669, 0.7824], ["F", "4e", 0.3839, 0.6442, 0.2069], ["F", "4e", 0.3847, 0.5644, 0.4982], ["F", "4e", 0.3974, 0.0278, 0.2866], ["F", "4e", 0.4298, 0.2033, 0.5619]], "relaxed_in": "r²SCAN+U+rVV10 (U = 2.4 eV on Ni)", "starting_structure": "a measured one from the Crystallography Open Database"}, "ground_state": {"method": "r²SCAN+U+rVV10", "program": "dft", "energy_above_hull_meV_per_atom": 0, "magnetic_order": "ferromagnetic", "kind_of_order_is_decided_in_this_method": false}, "notes_on_the_results": {"notes": ["Every transition is moved up by 1.31 eV, which makes the least direct gap 2.20 eV, as in HSE06. The band gap in HSE06 is 2.15 eV, and without a phonon or the flip of a spin nothing is absorbed between the two.", "The transition across r²SCAN+U+rVV10's least direct gap, at Γ, is forbidden or nearly so: its Kane energy 2|p|²/m is under 0.01 eV. No transition at that point up to 3.0 eV higher has a mean Kane energy of 1 eV.", "Some polarisation reaches 1 per μm at 2.30 eV, and at 3.40 eV all of them do, a spread of 1.10 eV. The first polarisation lies nearly perpendicular to the bc plane and the last perpendicular to the ab plane, 79° apart. In between, the strongest absorption falls back to 1.0 per μm, at 2.82 eV.", "Up to 9 eV, the mean ε₂, smoothed by 0.1 eV, has peaks of 0.29 at 2.5 eV and 2.3 at 4.6 eV.", "The mean index rises by 0.0086 from 656 to 486 nm, for an Abbe number of 82.4, which doesn't count, since the crystal absorbs at or near those wavelengths.", "Sunlight (AM1.5G) offers 11.5 mA/cm² above the band gap of 2.15 eV, of which a film 500 nm thick on a mirror, with no reflection at its front, absorbs 6.4 by direct transitions. With only the radiative loss of a perfect absorber with that gap, a film's efficiency would be 10.8%. That is as uncertain as the absorption near the edge.", "The shift exceeds the gap that it corrects, so the strength of the absorption near the edge is uncertain. Where that absorption is strong, the index is uncertain too, even at long wavelengths. In a magnet one shift for all transitions is crude, and those within an ion's own shell, which colour many such crystals, are missing. Local fields would lower the index and the absorption most for light polarised perpendicular to its layers. In our tests on four layered semiconductors, that index less the one within the layers was 0.2 to 0.6 too high, so a large birefringence may be half the real one, and a small one many times too small or of the wrong sign. r²SCAN+U+rVV10 misplaces the f levels of Ce, so the transitions from or to them are unreliable.", "The remaining notes are on the crystal's structure and ground state.", "The magnetic order is undecided, since the lowest states are too close to rank with confidence."]}, "run_times": {"this_property": ["HSE06 single point with band energies (74 atoms, 12 k-points, bands at 6 k-points, spin-polarised): 12 min on 32 vCPUs (AMD EPYC).", "r²SCAN+U+rVV10 single point with independent-particle optics, 2 runs (74 atoms, 72 k-points, spin-polarised): 3.9 min (1 k-point for the optics, 145 empty bands) and 76 min (225 empty bands, k·p interpolation between the k-points) on 16 vCPUs (AMD EPYC).", "Together these used 28 vCPU-hours."]}}